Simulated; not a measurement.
{"formula": "Ba3Sr2Ti5O15", "space_group": "C2/m", "property": "a calculation that gave no result", "of": "the paramagnet's gap, local moments and mass enhancement, from its d electrons' repulsion", "method": {"name": "DFT+DMFT, starting from the crystal as relaxed in r²SCAN", "program": "Quantum ESPRESSO 7.5", "settings": {"double_counting": "following", "bands": "pbesol", "kelvin": 600, "anion_u": true}, "in_general": "Dynamical mean-field theory solves open d shells' density–density repulsion by quantum Monte Carlo, without magnetic order, spin–orbit coupling or correlations between atoms. It starts from DFT, with a fixed U lowering anions' p levels. U is from linear response (±0.5 eV), and J 70% of the atom's. Gaps are mostly within 1 eV of measurement (Fe₂O₃'s is nearly doubled), γ within about threefold. Some Mott insulators stay metallic. This calculation starts from PBEsol's bands. In our tests its gaps on r²SCAN's and PBEsol's bands differed by up to about 0.8 eV, either way. On r²SCAN's its γ was lower in 9 of 10 metals, typically by 15%, and so further below measurement in 8. On r²SCAN's bands over a third of the high-spin oxides of Mn, Fe and Co didn't settle, and so got no values. On PBEsol's, the fluoride MnF₂'s gap is 2 to 4 eV too narrow. Quantum ESPRESSO gives the bands and U. TRIQS gives the orbitals and lattice sums, and w2dynamics the Monte Carlo, which TRIQS repeats. Our own scripts run the loop, fit the self-energy, and derive gaps, masses and γ.", "caveats": ["The real crystal has Ba and Sr at random. This is an ordered model of it, in a supercell of five formula units, which isn't cubic."]}, "notes": ["Its times may leave out other runs that it had begun."], "structure": {"cell": {"a": 16.79, "b": 5.602, "c": 6.861, "beta": 105.8}, "sites": [["Ba", "2a", 0, 0, 0], ["Ba", "4i", 0.4002, 0, 0.6016], ["Sr", "4i", 0.1997, 0, 0.8006], ["Ti", "2c", 0, 0, 0.5], ["Ti", "4i", 0.2011, 0, 0.2999], ["Ti", "4i", 0.3978, 0, 0.0995], ["O", "2b", 0, 0.5, 0], ["O", "4f", 0.25, 0.25, 0.5], ["O", "4i", 0.1006, 0, 0.3996], ["O", "4i", 0.2994, 0, 0.1989], ["O", "8j", 0.0523, 0.2475, 0.7002], ["O", "8j", 0.1533, 0.2504, 0.0971]], "relaxed_in": "r²SCAN", "starting_structure": "a guess, made by putting Sr on some of the Ba sites of a supercell of BaTiO3"}, "notes_on_the_results": {"notes": ["In PBEsol without spin, the d shells of Ti1, Ti2 and Ti3 have under 0.25 states in the nearest 1.5 eV of the filled bands or of the empty ones. That is this method's cut-off, so it finds no open shell to correlate."]}, "run_times": {"this_calculation": ["Quantum ESPRESSO, PBEsol ground state with its orbital projections (25 atoms): 91 s on 16 vCPUs (AMD EPYC)."]}}